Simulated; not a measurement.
{"material": "amorphous Si₉₅Ca₅ oxide", "nominal_atomic_percent": {"Ca": 1.69, "O": 66.1, "Si": 32.2}, "how_its_cells_were_made": "The learned potential PET-MAD-S 1.6 cooled 6 melts of about 100 atoms (starting temperature 4200 to 4500 K) at 93 to 99 K/ps, with its pressure corrected to DFT's, to 45% of their starting temperature, and then to 300 K in a few ps. VASP, in r²SCAN+rVV10 without spin, then relaxed each glass's atoms and volume at 0 K. Springs kept the hot anions from pairing. So fast a quench leaves more disorder than a real glass has, and the composition may really crystallise or unmix.", "cell": "Number 1 of 6. One cell's values scatter about the glass's.", "atoms_in_the_cell": {"Ca": 2, "O": 66, "Si": 32}, "structure": {"method": "A learned potential's quench, last relaxed in r²SCAN+rVV10 by our DFT code.", "cubic_cell_side_angstrom": 11.359, "positions_angstrom": {"Ca": [[2.92, 3.74, 6.63], [0.95, 7.48, 2.88]], "O": [[6.91, 4.08, 1.06], [0.58, 4.68, 9.6], [5.85, 4.27, 4.35], [3.18, 5.23, 5.1], [3.09, 0.56, 5.57], [1.87, 5.57, 1.56], [4.03, 7.45, 6.38], [10.87, 7.29, 6.85], [1.07, 9.55, 2.38], [4.95, 11.09, 11.33], [7.29, 11.03, 5.4], [7.14, 9.67, 0.59], [3.71, 4.49, 11.36], [2.31, 6.48, 10.4], [2.12, 3.04, 2.18], [1.99, 2.68, 10.54], [7.64, 8.13, 9.87], [1.76, 7.45, 5.36], [3.92, 7.39, 3.67], [0.12, 3.77, 0.74], [5.69, 7.13, 8.39], [0.74, 0.32, 6.75], [4.62, 2.28, 10.11], [0.51, 4.54, 3.49], [10.66, 9.64, 5.76], [8.31, 6.19, 0.71], [8.77, 1.85, 5.79], [10.44, 7.28, 4.31], [3.08, 4.41, 8.89], [10.38, 3.95, 5.6], [1.73, 6.38, 7.81], [8.4, 3.28, 10.4], [8.51, 8.01, 5.42], [5.98, 6.46, 2.07], [11.06, 0.48, 1.88], [7.65, 10.42, 7.9], [6.1, 8.96, 6.47], [9.45, 3.48, 7.93], [1.23, 9.11, 7.44], [10.79, 2.36, 9.94], [3.73, 7.07, 1.05], [5.02, 9.05, 1.87], [8.75, 1.21, 8.74], [6.74, 1.6, 0.18], [8.56, 7.89, 2.61], [7.76, 4.22, 6.15], [4.08, 2.32, 3.65], [6.29, 6.36, 5.93], [10.33, 10.45, 8.19], [8.06, 5.75, 4.07], [8.84, 10.51, 10.24], [5.18, 8.61, 10.57], [4.95, 2.41, 6.01], [9.54, 8.49, 0.29], [2.43, 0.5, 2.29], [4.33, 1.93, 1.21], [8.85, 0.5, 3.45], [10.52, 2.43, 3.47], [10.75, 6.57, 1.69], [1.2, 2.52, 5.25], [0.81, 0.13, 4.21], [3.24, 1.85, 7.8], [6.7, 1.84, 4.06], [6.09, 6.12, 10.79], [8.94, 2.19, 1.4], [5.26, 0.02, 7.09]], "Si": [[6.56, 10.47, 6.72], [0.09, 10.25, 7.06], [6.15, 7.48, 9.9], [1.88, 5.54, 9.17], [8.3, 9.19, 10.94], [1.13, 7.57, 6.88], [8.79, 7.18, 4.0], [5.53, 9.64, 0.42], [6.8, 5.69, 0.85], [2.96, 5.87, 0.39], [1.07, 4.23, 1.98], [9.33, 2.6, 9.28], [5.4, 2.71, 4.47], [5.17, 1.34, 11.35], [7.92, 0.97, 4.68], [1.0, 11.09, 2.62], [3.22, 1.9, 2.34], [4.13, 1.13, 6.73], [7.77, 2.81, 0.47], [0.51, 3.36, 10.58], [4.72, 7.49, 2.24], [1.51, 0.86, 5.43], [9.08, 3.34, 6.37], [11.35, 3.35, 4.46], [8.91, 10.99, 8.72], [10.12, 8.13, 5.69], [6.96, 5.15, 5.11], [9.4, 7.24, 1.31], [3.41, 3.36, 10.17], [3.3, 6.79, 5.09], [5.58, 7.49, 6.82], [9.84, 1.35, 2.48]]}}, "density": {"method": "The volume that VASP's r²SCAN+rVV10 gave after the learned potential's quench.", "known_error": "It was 4% from the measured density (root mean square) in 45 oxide glasses and dense films.", "g_per_cm3": 2.31}, "thermal_conductivity": {"method": "Calculated by the harmonic theory of Allen and Feldman, in r²SCAN+rVV10 without spin, by our plane-wave PAW DFT code. That relaxed the cell's atoms again at its volume, to 0.003 eV/Å, and found its force constants by perturbation theory, at 500 eV and Γ. They were interpolated to 4×4×4 wavevectors, with the long-ranged forces of the Born charges. A mode's diffusivity sums its couplings to the others by the heat flux, and we gave that sum's delta function a Gaussian's standard deviation of 1.5 meV, which is four spacings of the lower half of the modes. The modes have Bose–Einstein statistics, and the structure is frozen at every temperature. Anharmonicity, the long free paths of sound waves, any electrons' heat and a film's interfaces are left out.", "known_error": "It usually reads low, and it failed its check on films. For about 55 bulk oxide glasses at room temperature, it gave a median 0.8 of the measured value, and 0.65 to 1.1 for eight in ten. About a quarter of those were measured as diffusivities, which we multiplied by our own heat capacities. For 19 oxide and nitride films the median was 0.8 too, but that range was 0.5 to 1.6, and it predicted the changes between one laboratory's films no better than assuming none. In–Zn and In–Ga–Zn oxides read 0.45 to 0.75, and no oxide of Hf or Zr could be checked. Other temperatures are nearly unchecked, and the cold values can be much lower still, as Si₃N₄'s was at 100 K.", "at_300_k_w_per_m_k": 0.894, "along_x_y_and_z_at_300_k_w_per_m_k": [0.909, 0.849, 0.924], "by_temperature_w_per_m_k": {"100 K": 0.448, "150 K": 0.62, "200 K": 0.74, "250 K": 0.828, "300 K": 0.894, "400 K": 0.986, "500 K": 1.04, "600 K": 1.08}}, "dielectric_response": {"method": "Perturbation theory in r²SCAN+rVV10 by our DFT code, on a shifted 2×2×2 mesh, with the ions' part from the harmonic modes at Γ. One soft mode can dominate that part in a cell.", "known_error": "These weren't themselves checked against measurements. In 356 oxide cells both constants were a median 2% above those of a method in VASP, whose static constant erred by about 25% against measured oxides. That one was 1.6 to 1.8 times too high for five of nine films with much La or Zr, and only 0.4 to 0.6 of the four highest measured constants, those of Nb₂O₅, SrTa₂O₆, LaLuO₃ and a bismuth borate.", "electronic_dielectric_constant": 2.21, "static_dielectric_constant": 4.33, "mean_born_charges_e": {"Ca": 2.32, "O": -1.61, "Si": 3.18}}, "run_times": ["r²SCAN+rVV10 relaxation, perturbation theory with a field and Allen–Feldman sums in our DFT code (100 atoms): 381 s on 16 vCPUs (AMD EPYC)."]}